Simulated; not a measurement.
{"formula": "Ca2Rh2Sn", "space_group": "C2/c", "property": "Mössbauer parameters", "of": {"nucleus": "119Sn"}, "method": {"name": "r²SCAN", "program": "dft", "known_error": "In our tests its isomer shifts missed 27 measured ones by 0.12 mm/s on average, and its splittings were typically a quarter off, and too large for tin(II)."}, "notes": ["The parameters are for atoms at rest. Velocities are for the γ ray of 23.87 keV. The splitting has the sign of eQVzz, for the excited level's tabulated quadrupole moment Q of −132 mb (Stone, IAEA, INDC(NDS)-0833, 2021).", "The isomer shift is against CaSnO₃ or SnO₂, from the density at the nucleus by a straight line that is fitted to the measured shifts of 27 sites. How well it ranks similar crystals hasn't been tested.", "Spin–orbit coupling is left out, which can move the gradients at and beside Sn. In our tests it moved some heavy elements' by next to nothing, and Bi's in Bi₂Se₃ by over half."], "values": {"sites": {"Sn": {"isomer_shift_mm_per_s": 1.77, "quadrupole_splitting_mm_per_s": 1.1, "Vzz_1e21_V_per_m2": -13.2, "asymmetry": 0.22, "Vzz_axis": "at 17° to its shortest bond (to Rh)"}}}, "structure": {"cell": {"a": 10.081, "b": 5.732, "c": 7.913, "beta": 104.3}, "sites": [["Ca", "8f", 0.1459, 0.142, 0.1453], ["Rh", "8f", 0.1394, 0.3505, 0.5086], ["Sn", "4e", 0, 0.6166, 0.25]], "relaxed_in": "r²SCAN", "starting_structure": "a calculated one from the Open Quantum Materials Database"}, "ground_state": {"method": "r²SCAN", "program": "dft", "energy_above_hull_meV_per_atom": 3, "magnetic_order": "none"}, "notes_on_the_results": {"notes": ["By Löwdin's projections, Sn's valence shell holds 1.39 s and 2.92 p electrons, of which the p orbital along the axis of Vzz holds 1.00 electrons, and the two across it 0.96 each on average. These counts move charge from anions to cations, so they compare only between sites with like neighbours, and to about 0.03 electron. In our tests an imbalance of under 0.2 electron followed the gradient poorly. In a few test crystals an s electron was worth about +3.6 mm/s of shift, and a p electron −0.4."]}, "run_times": {"this_property": ["r²SCAN single point with electric field gradients, 2 runs (10 atoms): 18 s (810 k-points) and 34 s (1,764 k-points) on 16 vCPUs (AMD EPYC).", "r²SCAN single point (10 atoms, 400 k-points): 15 s on 16 vCPUs (AMD EPYC).", "Together these used 18 vCPU-minutes."]}}